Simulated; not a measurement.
{"formula": "NaAsI3", "space_group": "C2/m", "property": "electric field gradients and quadrupole couplings", "method": {"name": "r²SCAN+rVV10", "program": "dft", "known_error": "In our tests on 74 crystals, 83 quadrupole couplings of various elements lay typically 10% from the measured ones, and within 25% four times in five, though small ones can be far off."}, "notes": ["The gradients are for atoms at rest. Vzz is the tensor's principal value of largest size. A coupling is the size of eQVzz/h, for the isotope's tabulated quadrupole moment Q (Stone, IAEA, INDC(NDS)-0833, 2021). A site's number counts its element's sites in the structure's order.", "Spin–orbit coupling is left out, which can move the gradients at and beside I. In our tests it moved some heavy elements' by next to nothing, and Bi's in Bi₂Se₃ by over half.", "The remaining notes are on the crystal's structure and ground state.", "The gap of a halide in r²SCAN+rVV10 is typically 25 to 35% too narrow, by our tests."], "values": {"sites": {"Na": {"Vzz_1e21_V_per_m2": 0.57, "asymmetry": 0.22, "isotope": "23Na", "quadrupole_coupling_size_MHz": 1.43, "highest_NQR_line_MHz": 0.718}, "As": {"Vzz_1e21_V_per_m2": -22.6, "asymmetry": 0.31, "isotope": "75As", "quadrupole_coupling_size_MHz": 170, "highest_NQR_line_MHz": 86.4}, "I1": {"Vzz_1e21_V_per_m2": 3.38, "asymmetry": 0.45, "Vzz_axis": "at 43° to its shortest bond (to Na)", "isotope": "127I", "quadrupole_coupling_size_MHz": 56.2, "highest_NQR_line_MHz": 16.3}, "I2": {"Vzz_1e21_V_per_m2": 89.2, "asymmetry": 0.1, "Vzz_axis": "towards a neighbouring As", "isotope": "127I", "quadrupole_coupling_size_MHz": 1483, "highest_NQR_line_MHz": 444}}}, "structure": {"cell": {"a": 8.846, "b": 8.547, "c": 10.392, "beta": 86.34}, "sites": [["Na", "4g", 0, 0.2466, 0], ["As", "4i", 0.0711, 0, 0.3933], ["I", "4i", 0.2488, 0, 0.0521], ["I", "8j", 0.0827, 0.2345, 0.6875]], "relaxed_in": "r²SCAN+rVV10", "starting_structure": "a calculated one from the Alexandria database"}, "ground_state": {"method": "r²SCAN+rVV10", "program": "dft", "energy_above_hull_meV_per_atom": 54, "magnetic_order": "none"}, "notes_on_the_results": {"notes": ["By Löwdin's projections, I1's p orbital along the axis of Vzz holds 1.88 electrons, and the two across it 1.90 each on average; I2's p orbital along the axis of Vzz holds 1.27 electrons, and the two across it 1.93 each on average. These counts move charge from anions to cations, so they compare only between sites with like neighbours, and to about 0.03 electron. In our tests such counts followed large changes of a gradient, but not always those of about 10%."]}, "run_times": {"this_property": ["r²SCAN+rVV10 single point with electric field gradients (10 atoms, 100 k-points): 7 s on 16 vCPUs (AMD EPYC).", "r²SCAN+rVV10 single point (10 atoms, 100 k-points): 8 s on 16 vCPUs (AMD EPYC).", "Together these used 4.0 vCPU-minutes."]}}